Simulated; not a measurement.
{"formula": "Sc4NiPt2Ag", "space_group": "R-3m", "property": "orbital make-up of the electronic states", "method": {"name": "r²SCAN, with Löwdin's projections of the states", "program": "our DFT code", "known_error": "In our tests on 61 crystals, our DFT code and VASP agreed within 0.05 eV on a centre and 1 point on a share nine times in ten, but another choice of orbitals often changes a share by 10 to 60% of itself, and typically moves a centre by 0.1 eV, or by 0.3 for an early metal's d and 0.7 for a metal's p."}, "notes": ["Our DFT code projects the states on free atoms' orbitals, made orthogonal by Löwdin's method, and our own script averages over energy, so counts and shares are approximate.", "A shell's centre is the mean energy of the middle 80% of its filled states, over all its element's atoms, and its marks are the means around their 10% and 90% points. Its count includes its share of the bonds, so a formally empty shell has one too.", "Energies are from the Fermi level, and states are counted down to −12 eV, or −17 for Sc 3d. A shell may have gaps between its marks, so its centre is a mean and needn't be a level. Weight in a distant band can pull a mark far out, and the centre too.", "Densities of states are of both spins, and are converged to about 5%, except beside narrow peaks and in dips. Those at the Fermi level are averaged over about 0.1 eV, so beside a steep edge they take in its tail.", "The rest of the states lies in shells that aren't named, such as most elements' outer s, or in no orbital, as between the atoms. Most metals' empty p shells aren't projected on, so their neighbours' counts and shares take in part of that weight.", "The d shell of Sc is wide enough to take in part of the neighbours' states, so its weight in the filled states and at the Fermi level can be too high.", "These states are calculated without spin–orbit coupling, which would split Pt 5d."], "values": {"filled_shells": {"Sc 3d": {"electrons_per_atom": 1.9, "centre_eV": -2.51, "lower_mark_eV": -5.0, "upper_mark_eV": -0.4}, "Ni 3d": {"electrons_per_atom": 8.9, "centre_eV": -1.88, "lower_mark_eV": -2.7, "upper_mark_eV": -1.2}, "Pt 5d": {"electrons_per_atom": 9.0, "centre_eV": -3.92, "lower_mark_eV": -4.7, "upper_mark_eV": -2.8}, "Ag 4d": {"electrons_per_atom": 9.7, "centre_eV": -5.67, "lower_mark_eV": -6.0, "upper_mark_eV": -4.3}}, "states_at_the_fermi_level_per_eV_per_atom": 0.59, "mean_states_per_eV_per_atom_in_ranges_from_the_fermi_level": {"−1.5 to 0 eV": 0.53, "−0.3 to 0 eV": 0.59, "0 to 0.3 eV": 0.66, "0 to 1.5 eV": 1.03}, "shares_at_the_fermi_level_percent": {"Sc 3d": 47, "Ni 3d": 14, "Pt 5d": 8, "Ag 4d": 1, "the rest": 30}, "states_at_the_fermi_level_per_eV_per_atom_of_its_element": {"Sc 3d": 0.56, "Ni 3d": 0.64, "Pt 5d": 0.19, "Ag 4d": 0.052}}, "structure": {"cell": {"a": 4.639, "c": 22.763}, "sites": [["Sc", "6c", 0, 0, 0.1202], ["Sc", "6c", 0, 0, 0.3712], ["Ni", "3a", 0, 0, 0], ["Pt", "6c", 0, 0, 0.2502], ["Ag", "3b", 0, 0, 0.5]], "relaxed_in": "r²SCAN", "starting_structure": "a calculated one from the Alexandria database"}, "ground_state": {"method": "r²SCAN", "program": "our DFT code", "energy_above_hull_meV_per_atom": 8, "magnetic_order": "none"}, "notes_on_the_results": {"notes": ["Within 1.5 eV of the Fermi level the density of states, per eV and atom and averaged over about 0.1 eV, is highest (1.56) at +1.30 eV. Within 1.5 eV of the Fermi level it is lowest (0.40) at −1.15 eV."]}, "run_times": {"this_property": ["Our DFT code, r²SCAN single point with density of states (8 atoms, 9×9×9 k-mesh, 17×17×17 k-mesh for the density of states): 27 s on 16 vCPUs (AMD EPYC)."]}}